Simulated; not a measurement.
{"formula": "Ni3Rh7", "space_group": "C2/m", "property": "plasma frequency and Fermi velocity", "method": {"name": "r²SCAN", "program": "The DFT code and BoltzTraP2 26.3.1", "known_error": "In our tests on 28 metals, its plasma frequencies missed the measured ones by 13% in the median and were mostly too high, most of all in the magnets Fe and FeSn, at 1.7 and 2.6 times the measured."}, "notes": ["The sums over the Fermi surface are at 300 K, without spin–orbit coupling. The plasma frequency is Drude's, unscreened. All electrons are taken to have one mean free path λ, which isn't calculated. Correlations that make electrons heavier are left out.", "These are the figures of the magnetic order that is given, and can change much with that order.", "The remaining notes are on the crystal's structure and ground state.", "r²SCAN can give a metal moments that are too large, or that the real one lacks, and can choose the wrong order."], "caution": "Some of these results are doubtful; see the notes after them.", "values": {"plasma_frequency_eV": 5.58, "rms_fermi_velocity_1e5_m_per_s": 3.76, "resistivity_times_mean_free_path_1e-16_ohm_m2": 6.72, "lowest_plasma_frequency_eV": 4.97, "highest_plasma_frequency_eV": 6.07, "resistivity_times_mean_free_path_along_best_axis_1e-16_ohm_m2": 5.82, "resistivity_times_mean_free_path_along_worst_axis_1e-16_ohm_m2": 8.3, "spin_polarisation_of_current_percent": -18}, "structure": {"cell": {"a": 13.452, "b": 3.729, "c": 5.28, "beta": 101.45}, "sites": [["Ni", "2a", 0, 0, 0], ["Ni", "4i", 0.1998, 0, 0.5968], ["Rh", "2c", 0, 0, 0.5], ["Rh", "4i", 0.2009, 0, 0.1052], ["Rh", "4i", 0.3983, 0, 0.6997], ["Rh", "4i", 0.4002, 0, 0.1993]], "relaxed_in": "r²SCAN", "starting_structure": "a calculated one from the Alexandria database"}, "ground_state": {"method": "r²SCAN", "program": "dft", "energy_above_hull_meV_per_atom": 31, "magnetic_order": "ferromagnetic"}, "notes_on_the_results": {"notes": ["The plasma frequency is 6.07 eV at 5° from c, 5.63 along b and 4.97 at 5° from the normal to the bc plane, with a root mean square of 5.58.", "The resistivity times λ is 5.82 × 10⁻¹⁶ Ω m² at 3° from c, 6.50 along b and 8.30 at 3° from the normal to the bc plane, with a harmonic mean of 6.72.", "The mean plasma frequency is 3.57 eV for the majority spin and 4.28 eV for the minority spin, which add in squares. In these sums the two spins have 0.46 and 0.63 states per eV and atom, with root-mean-square velocities of 3.72 and 3.79 × 10⁵ m/s. With one relaxation time, the current's spin polarisation is 18%, in favour of the minority spin.", "These figures aren't quite converged: between the two densest k-meshes that were used, the lowest, the middle and the highest plasma frequency differ by 0.19, 0.23 and 0.15 eV, and their root mean square by 3%.", "A check of the slopes at some points suggests that the interpolation makes the plasma frequency about 5% too low."]}, "run_times": {"this_property": ["r²SCAN single point with band energies, 46 runs (10 atoms, 756 k-points, spin-polarised): from 33 s (bands at 367 k-points) to 94 s (bands at 383 k-points) on 16 vCPUs (Intel Xeon), summing to 45 min.", "BoltzTraP2, band interpolation and Boltzmann transport, 3 runs (10 atoms): from 6 s (23 bands, 165 irreducible k-points) to 12 s (24 bands, 1,234 irreducible k-points) on 4 vCPUs (AMD EPYC), summing to 25 s.", "BoltzTraP2, band interpolation and Boltzmann transport, 2 runs (10 atoms, 24 bands): 41 s (3,302 irreducible k-points) and 4.5 min (9,967 irreducible k-points) on 32 vCPUs.", "Together these used 15 vCPU-hours."]}}